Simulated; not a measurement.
{"material": "amorphous Sb₂₂As₁₃P₁₀Se₅₅", "family": "selector and phase-change alloys", "design": {"base": "Se", "second": "P", "second_percent": 10, "third": "As", "third_percent": 13, "fourth": "Sb", "fourth_percent": 22}, "nominal_atomic_percent": {"As": 13.0, "P": 10.0, "Sb": 22.0, "Se": 55.0}, "method": "One cell of this glass, which learned potentials quenched from the melt and DFT then relaxed. One cell's values scatter about the glass's. The melts were cooled under a load, which was chosen to bring six trial glasses near their measured densities. So fast a quench leaves more disorder than a real glass has, and the composition may really crystallise or unmix. VASP then calculated the cells in r²SCAN+rVV10 at one k-point, without spin. A cell counts as relaxed if no force is over 0.15 eV/Å. A learned potential proposes how the ions follow a strain or a field, and directions in which it slides are pinned. That can leave one cell's modulus a fifth too high. The moduli are Voigt's averages, an upper bound. Neighbours are counted within 0.4 Å of the sum of their covalent radii but not across four-membered rings, and their means are over the atoms. The mean bond length averages each kind of bond's median. The formation energy is from the elements' crystals and molecules, whose runs had their own cutoff and k-meshes, with no correction. The electrons' responses are plain r²SCAN's. The spectrum is of independent electrons on a finer mesh, with the empty bands raised by HSE06's shift. Tauc's line is fitted where α is 100,000 to 400,000 per cm. The index is at 1550 nm, from that spectrum alone. The index leaves out the defects' absorption, below the Tauc gap or under 0.25 eV in r²SCAN. A nearly gapless cell's index can be a fifth from the others'.", "check_against_measurements": {"summary": "Against measurements on chalcogenide films and glasses, this method's mean error, and its root-mean-square error in a change, were: density 3% low and 4% (32 cases, and 1 with no value); Young's modulus 14% low and 20% (32 cases); index 7% high and 11% (18 cases); dielectric constant κ 4% high and 24% (8 cases, and 2 with no value); Tauc gap 22% low and 29% (27 cases). Over amorphous materials of all sorts, they were 1% high and 2% for 50 bond lengths, and 1% high and 13% for 53 coordination numbers. Between like materials the Tauc gap did no better than predicting no change. There were too few cases to judge dielectric constant κ. No formation energy or thermal conductivity was compared.", "properties": {"density": {"bar": "met", "least_change_taken_as_resolved": "10%"}, "Young's modulus": {"bar": "missed, with an error in a change of 20%, against a bar of 13% and 44% for predicting no change", "least_change_taken_as_resolved": "22%"}, "refractive index": {"bar": "missed, with an error in a change of 11%, against a bar of 3.5% and 22% for predicting no change", "least_change_taken_as_resolved": "13%"}, "mean bond length": {"bar": "missed, with an error in a change of 2.7% among films, against a bar of 2% and 22% for predicting no change", "least_change_taken_as_resolved": "4%"}, "mean coordination number": {"bar": "missed, with an error in a change of 13% (15% among films), against a bar of 10% and 69% for predicting no change", "least_change_taken_as_resolved": "17%"}}, "failed": {"Tauc gap, between like materials": "an error in a change of 29%, against a bar of 9% and 24% for predicting no change"}}, "atoms_in_the_cell": {"As": 13, "P": 10, "Sb": 23, "Se": 56}, "density_g_per_cm3": 4.64, "youngs_modulus_gpa": 19.984, "mean_coordination": 2.529, "mean_bond_length_angstrom": 2.52, "formation_energy_ev_per_atom": -0.098, "bulk_modulus_gpa": 14.721, "shear_modulus_gpa": 7.845, "failures": [], "structure_from_the_learned_potential": {"cubic_cell_side_angstrom": 14.319, "positions_angstrom": {"As": [[6.626, 3.862, 12.647], [12.007, 14.134, 1.926], [0.544, 9.605, 3.985], [6.437, 7.545, 12.063], [7.321, 13.421, 6.247], [10.949, 3.691, 6.783], [7.883, 9.636, 5.449], [7.807, 11.245, 7.362], [4.04, 1.065, 10.221], [0.39, 11.515, 2.38], [10.44, 2.616, 4.56], [8.016, 2.653, 4.85], [6.481, 2.989, 1.626]], "P": [[9.308, 13.942, 9.355], [9.116, 12.363, 3.65], [9.564, 2.234, 11.226], [10.354, 1.614, 9.159], [12.447, 4.654, 0.609], [5.196, 13.398, 10.684], [9.566, 13.079, 5.705], [3.129, 5.611, 5.291], [9.815, 10.373, 4.325], [3.746, 11.733, 10.398]], "Sb": [[0.071, 1.162, 7.855], [11.458, 14.263, 12.825], [14.202, 4.959, 7.138], [4.918, 13.461, 2.881], [10.141, 6.493, 12.646], [14.164, 9.562, 7.531], [1.552, 3.173, 2.061], [7.371, 6.424, 7.239], [12.985, 8.356, 0.795], [2.203, 0.708, 5.118], [1.9, 12.369, 8.371], [2.567, 13.556, 13.336], [5.021, 2.906, 6.85], [4.254, 9.275, 4.121], [12.04, 12.26, 9.291], [10.892, 10.332, 0.726], [11.847, 7.116, 9.321], [13.717, 3.651, 11.853], [2.72, 6.572, 12.061], [5.485, 9.835, 10.028], [9.715, 9.623, 10.941], [3.514, 3.153, 13.081], [6.119, 10.076, 0.812]], "Se": [[7.509, 0.442, 8.227], [13.33, 3.939, 2.523], [12.343, 11.844, 2.89], [0.238, 7.405, 8.878], [0.08, 10.999, 9.791], [2.216, 8.316, 2.848], [3.498, 5.434, 14.274], [8.95, 7.164, 10.208], [1.195, 0.672, 2.734], [5.817, 8.071, 2.443], [8.661, 4.205, 7.531], [8.257, 4.79, 3.825], [9.346, 9.151, 2.456], [4.174, 7.513, 6.111], [13.695, 2.568, 5.825], [11.987, 4.622, 10.038], [2.389, 10.094, 7.227], [11.024, 0.461, 5.541], [10.974, 10.109, 8.403], [14.027, 13.226, 6.684], [9.093, 8.756, 13.57], [6.866, 11.765, 3.475], [3.434, 12.735, 4.89], [7.615, 1.256, 2.838], [4.725, 8.825, 13.219], [2.594, 11.209, 12.238], [1.206, 2.273, 13.973], [13.954, 5.623, 13.543], [9.289, 7.92, 6.435], [3.905, 0.7, 7.849], [12.961, 8.351, 3.397], [13.52, 13.993, 0.091], [5.473, 10.718, 7.559], [4.269, 2.266, 4.483], [11.463, 3.192, 13.62], [11.918, 5.795, 6.126], [4.957, 6.115, 10.773], [11.604, 11.821, 11.891], [12.166, 8.158, 11.714], [3.087, 4.61, 7.371], [1.828, 0.455, 11.051], [3.938, 11.452, 1.459], [7.365, 5.917, 13.692], [4.383, 1.912, 1.003], [12.499, 1.164, 9.829], [8.555, 0.13, 11.468], [6.385, 5.806, 4.891], [1.821, 4.492, 10.771], [7.886, 3.642, 10.575], [10.006, 13.809, 0.593], [7.44, 11.155, 10.981], [7.92, 2.457, 14.07], [0.317, 10.39, 0.328], [5.133, 13.879, 12.873], [0.904, 6.126, 5.077], [10.923, 6.112, 1.246]]}}, "structure_relaxed_by_dft": {"cubic_cell_side_angstrom": 14.493, "positions_angstrom": {"As": [[6.739, 3.854, 12.806], [12.061, 14.201, 1.963], [0.564, 9.763, 3.967], [6.59, 7.622, 12.317], [7.342, 13.592, 6.327], [11.057, 3.761, 6.854], [8.018, 9.809, 5.539], [7.844, 11.438, 7.482], [3.995, 1.008, 10.324], [0.37, 11.641, 2.26], [10.538, 2.714, 4.623], [8.104, 2.767, 4.924], [6.544, 2.993, 1.626]], "P": [[9.437, 14.171, 9.434], [9.179, 12.586, 3.665], [9.652, 2.192, 11.429], [10.439, 1.692, 9.343], [12.683, 4.739, 0.562], [5.175, 13.551, 10.822], [9.59, 13.322, 5.722], [3.152, 5.683, 5.453], [9.925, 10.615, 4.374], [3.761, 11.876, 10.43]], "Sb": [[14.473, 1.204, 7.909], [11.662, 14.415, 12.969], [14.364, 4.99, 7.303], [4.99, 13.599, 2.834], [10.322, 6.619, 12.808], [14.379, 9.485, 7.552], [1.626, 3.219, 2.023], [7.53, 6.604, 7.282], [13.166, 8.391, 0.817], [2.253, 0.771, 5.149], [1.744, 12.523, 8.379], [2.472, 13.62, 13.383], [5.022, 2.881, 7.006], [4.271, 9.346, 4.191], [12.185, 12.373, 9.468], [11.005, 10.346, 0.736], [12.02, 7.257, 9.531], [13.884, 3.718, 11.985], [2.864, 6.593, 12.202], [5.5, 9.959, 10.087], [9.828, 9.846, 11.162], [3.549, 3.145, 13.197], [6.173, 10.156, 0.86]], "Se": [[7.644, 0.479, 8.28], [13.601, 4.125, 2.484], [12.514, 11.891, 2.868], [0.31, 7.39, 9.0], [0.031, 10.993, 9.761], [2.245, 8.435, 2.878], [3.619, 5.422, 14.411], [9.164, 7.408, 10.363], [1.249, 0.745, 2.763], [5.901, 8.175, 2.539], [8.82, 4.4, 7.685], [8.294, 4.901, 3.877], [9.469, 9.308, 2.563], [4.16, 7.611, 6.224], [13.761, 2.605, 5.909], [12.13, 4.755, 10.236], [2.348, 10.267, 7.218], [11.04, 0.524, 5.678], [10.946, 10.304, 8.647], [14.158, 13.404, 6.746], [9.183, 8.784, 13.826], [6.951, 11.948, 3.546], [3.489, 12.971, 4.872], [7.672, 1.31, 2.939], [4.823, 8.856, 13.453], [2.642, 11.293, 12.295], [1.243, 2.282, 14.119], [14.188, 5.71, 13.661], [9.468, 8.08, 6.433], [3.877, 0.659, 7.936], [13.19, 8.433, 3.438], [13.645, 14.211, 0.182], [5.533, 10.825, 7.598], [4.298, 2.357, 4.594], [11.723, 3.221, 13.809], [12.089, 5.871, 6.289], [5.141, 6.219, 10.94], [12.071, 12.001, 12.076], [12.321, 8.313, 11.926], [3.171, 4.709, 7.531], [1.752, 0.37, 11.127], [4.001, 11.544, 1.491], [7.505, 5.906, 13.856], [4.452, 1.924, 1.027], [12.629, 1.268, 9.922], [8.656, 0.084, 11.557], [6.457, 5.916, 4.985], [1.972, 4.477, 10.974], [8.01, 3.624, 10.746], [10.137, 13.886, 0.519], [7.482, 11.262, 11.006], [8.016, 2.442, 14.256], [0.338, 10.402, 0.272], [5.056, 13.994, 13.011], [0.921, 6.159, 5.237], [11.127, 6.163, 1.211]]}}, "run_times": ["melt and quench on a learned NEP in LAMMPS, and an anneal on PET-MAD-S 1.6, 6 runs (98 to 102 atoms): 1,083 to 1,347 s each on 4 vCPUs (AMD EPYC).", "r²SCAN+rVV10 relaxation in VASP, 6 runs (98 to 102 atoms): 519 to 1,763 s each on 16 vCPUs (AMD EPYC, Intel Xeon).", "r²SCAN response to a field in VASP, 4 runs (98 to 102 atoms): 1,287 to 3,943 s each on 16 vCPUs (AMD EPYC, Intel Xeon).", "r²SCAN+rVV10 force constants in VASP, 4 runs (98 to 102 atoms): 393 to 670 s each on 16 vCPUs (AMD EPYC, Intel Xeon).", "r²SCAN+rVV10 elastic constants in VASP, 6 runs (98 to 102 atoms): 600 to 1,139 s each on 16 vCPUs (AMD EPYC, Intel Xeon).", "HSE06 levels in VASP, 4 runs (98 to 102 atoms): 195 to 234 s each on 16 vCPUs (Intel Xeon).", "r²SCAN optical spectrum in VASP, 4 runs (98 to 102 atoms): 426 to 495 s each on 16 vCPUs (Intel Xeon)."]}